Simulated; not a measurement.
{"formula": "KSbSe2", "space_group": "P-1", "property": "relaxed structure and ground state", "method": {"name": "r²SCAN-L", "program": "VASP 6.6.1", "in_general": "The crystal is relaxed with density functional theory in VASP, a plane-wave PAW code, using r²SCAN-L, a meta-GGA functional that takes the density's Laplacian in place of the orbitals' kinetic energy, with spin. DFT starts from a learned potential's guess (PET-MAD or PET-OMat) where that lies near the starting structure, and from the starting structure too where the guess goes far. A few collinear magnetic orders are tried wherever a moment survives, and the relaxation keeps the starting symmetry unless such an order lowers it. All this is at 0 K, for perfectly ordered crystals, without zero-point energy, spin–orbit coupling, a Hubbard U or long-range dispersion forces. VASP gives the energies, forces and stresses, and our own optimiser moves the atoms and the cell, with the stress corrected for the finite cutoff. With moments it converges badly in VASP at these settings. In our tests on 16 small magnets a tenth of its runs failed, and only four crystals had a result after four or more hours on 16 CPUs. Four elements that it doesn't take here converged in it to energies that seem too low by over 0.1 eV per atom, and a compound could do the same.", "caveats": ["In our tests this functional took one or more elements, which it isn't run on, to energies that seem too low by over 0.1 eV per atom. A compound could do the same."]}, "values": {"volume_Å3_per_atom": 31.35, "density_g_per_cm3": 4.22, "formation_energy_eV_per_atom": -0.788, "band_gap_eV": 1.62, "least_direct_gap_eV": 1.62, "magnetic_order": "none"}, "structure": {"cell": {"a": 6.51, "b": 6.498, "c": 12.505, "alpha": 98.31, "beta": 98.97, "gamma": 102.38}, "sites": [["K", "2i", 0.0572, 0.3145, 0.1508], ["K", "2i", 0.4258, 0.7347, 0.592], ["Sb", "2i", 0.0771, 0.1986, 0.6469], ["Sb", "2i", 0.4929, 0.7759, 0.0894], ["Se", "2i", 0.0579, 0.2113, 0.4037], ["Se", "2i", 0.1034, 0.2176, 0.8777], ["Se", "2i", 0.4779, 0.8187, 0.8655], ["Se", "2i", 0.488, 0.2544, 0.6721]], "relaxed_in": "r²SCAN-L", "starting_structure": "a measured one from the Crystallography Open Database", "before_relaxation": {"space_group": "P-1", "cell": {"a": 6.445, "b": 6.45, "c": 12.481, "alpha": 99.25, "beta": 99.44, "gamma": 103.16}, "sites": [["K", "2i", 0.0637, 0.3241, 0.1536], ["K", "2i", 0.4159, 0.7264, 0.5868], ["Sb", "2i", 0.0792, 0.1955, 0.6512], ["Sb", "2i", 0.4912, 0.7759, 0.086], ["Se", "2i", 0.0631, 0.2142, 0.4057], ["Se", "2i", 0.1036, 0.2157, 0.8792], ["Se", "2i", 0.4758, 0.8173, 0.8646], ["Se", "2i", 0.4909, 0.2526, 0.6762]]}}, "measured": ["Measured at an unlisted temperature: a = 6.445 Å, b = 6.450 Å, c = 12.481 Å, α = 99.25°, β = 99.44° and γ = 103.16° (Zeitschrift für Naturforschung B 32, 1346, 1977; COD 7221206). The relaxed volume is 2.9% larger. In the measured cell, the relaxed fractional coordinates put every atom within 0.09 Å of its measured place."], "notes_on_the_results": {"notes": ["Relaxed KSbSe₂: space group P-1, 16 atoms in the primitive cell, 31.35 Å³ per atom, 4.22 g/cm³", "Neighbours: K1 and K2 have 7 Se at 3.25 to 3.91 Å. Sb1 and Sb2 have 4 Se at 2.57 to 3.04 Å [SbSe₄, with angles of 87 to 178°]. Se1 has 2 Sb at 2.57 and 3.04 Å and 4 K (3 at 3.25 to 3.33 and 1 at 3.91 Å). Se2 and Se3 have 2 Sb at 2.57 to 2.85 Å (92 to 93° apart) and 3 K at 3.34 to 3.47 Å. Se4 has 2 Sb at 2.58 and 3.00 Å and 4 K at 3.30 to 3.76 Å. The shortest Sb–Sb distance is 3.91 Å, K–Sb 3.91 Å and K–K 3.93 Å.", "Formation energy: −0.788 eV per atom, from bcc K (space group Im-3m), rhombohedral Sb (space group R-3m) and trigonal Se (space group P3_121).", "Magnetism: no moments survive from a start with parallel spins.", "Band gap (r²SCAN-L): 1.62 eV, direct, at the zone-boundary point k = (0, 0.5, 0). Here k is in the reciprocal axes of the conventional cell."]}, "run_times": {"this_calculation": ["VASP, r²SCAN-L single point, 2 runs (16 atoms): 8.2 min (40 k-points) and 9.3 min (12 k-points, spin-polarised, light settings) on 16 vCPUs.", "The learned potential PET-OMat, finite-difference Hessian to precondition DFT's relaxation (16 atoms): 8 s on 4 vCPUs (AMD EPYC).", "VASP, r²SCAN-L relaxation (16 atoms, 12 k-points, 3 steps): 16 min on 16 vCPUs (AMD EPYC).", "VASP, r²SCAN-L single point with band energies (16 atoms, 24 k-points, bands at 179 k-points): 14 min on 16 vCPUs (Intel Xeon).", "Together these used 13 vCPU-hours."]}}